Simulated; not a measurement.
{"material": "amorphous Si₅₇B₃₃Al₁₀ oxynitride with 16% N", "nominal_atomic_percent": {"Al": 3.77, "B": 12.44, "N": 9.97, "O": 52.34, "Si": 21.49}, "how_its_cells_were_made": "The learned potential PET-MAD-S 1.6 cooled 6 melts of about 100 atoms (starting temperature 4000 to 4400 K) at 110 to 120 K/ps, with its pressure corrected to DFT's, to 45% of their starting temperature, and then to 300 K in a few ps. VASP, in r²SCAN+rVV10 without spin, then relaxed each glass's atoms and volume at 0 K. Springs kept the hot anions from pairing. So fast a quench leaves more disorder than a real glass has, and the composition may really crystallise or unmix.", "cell": "Number 3 of 6. One cell's values scatter about the glass's.", "atoms_in_the_cell": {"Al": 4, "B": 12, "N": 10, "O": 51, "Si": 21}, "structure": {"method": "A learned potential's quench, last relaxed in r²SCAN+rVV10 by our DFT code.", "cubic_cell_side_angstrom": 11.05, "positions_angstrom": {"Al": [[8.32, 8.65, 9.53], [6.23, 0.74, 1.33], [10.51, 4.3, 10.33], [10.01, 1.55, 6.44]], "B": [[4.57, 5.37, 6.44], [7.72, 0.42, 3.81], [4.22, 5.98, 3.97], [4.46, 2.94, 0.91], [4.23, 2.49, 9.65], [0.53, 3.01, 8.06], [9.02, 7.41, 7.24], [4.46, 9.71, 9.16], [1.9, 5.95, 10.55], [1.54, 9.04, 3.15], [8.8, 5.92, 8.46], [3.57, 4.57, 2.22]], "N": [[7.92, 7.24, 8.27], [3.95, 2.02, 11.01], [1.99, 2.84, 5.01], [5.04, 7.35, 1.25], [7.32, 8.29, 11.02], [0.57, 10.12, 2.7], [0.56, 1.77, 7.36], [3.38, 5.88, 2.76], [0.5, 5.81, 10.65], [4.09, 5.07, 5.1]], "O": [[9.99, 8.19, 9.84], [3.22, 2.74, 8.79], [3.82, 10.85, 9.57], [5.51, 0.69, 6.74], [9.0, 10.92, 3.91], [7.45, 7.61, 2.6], [5.65, 6.18, 6.8], [7.65, 4.93, 8.04], [4.72, 8.76, 10.09], [4.87, 10.8, 1.02], [7.07, 1.18, 10.93], [7.0, 0.2, 2.71], [9.26, 5.61, 9.78], [3.03, 11.04, 3.35], [2.28, 0.02, 0.74], [4.81, 9.47, 7.86], [2.61, 6.85, 0.24], [1.94, 9.03, 4.48], [0.12, 1.32, 4.93], [4.43, 9.77, 5.28], [9.14, 9.51, 1.69], [5.52, 2.76, 9.31], [10.76, 3.19, 9.09], [5.29, 6.84, 3.91], [9.71, 6.23, 7.38], [2.66, 5.17, 9.71], [3.92, 4.83, 7.48], [7.21, 1.26, 4.8], [1.36, 4.07, 7.64], [5.63, 2.62, 1.68], [7.99, 9.99, 8.55], [7.99, 2.5, 8.81], [4.0, 4.24, 0.96], [10.07, 3.46, 0.69], [9.17, 3.08, 6.55], [8.12, 3.02, 2.36], [4.69, 2.38, 4.99], [5.78, 6.46, 9.6], [9.25, 8.56, 6.6], [9.9, 1.06, 1.86], [7.17, 3.82, 11.03], [2.34, 8.36, 2.25], [9.08, 0.17, 6.56], [6.55, 3.11, 6.58], [1.37, 1.76, 2.51], [6.49, 5.17, 2.22], [2.42, 0.21, 5.95], [9.49, 6.99, 1.05], [10.55, 3.27, 3.29], [6.9, 9.62, 6.18], [3.46, 3.49, 3.03]], "Si": [[6.96, 2.49, 10.05], [10.21, 6.83, 10.65], [8.34, 8.14, 1.34], [6.02, 1.84, 5.72], [9.69, 2.68, 2.0], [3.33, 7.2, 1.62], [3.54, 3.46, 4.65], [6.09, 6.76, 2.49], [2.74, 4.25, 8.41], [7.89, 3.34, 7.44], [0.76, 2.44, 3.85], [1.49, 1.52, 6.02], [5.41, 10.14, 6.52], [3.72, 0.32, 0.07], [8.32, 9.91, 6.97], [9.93, 10.62, 2.57], [5.74, 7.71, 10.76], [6.51, 6.27, 8.17], [6.92, 3.76, 1.58], [2.97, 10.26, 4.78], [1.8, 0.22, 2.27]]}}, "density": {"method": "The volume that VASP's r²SCAN+rVV10 gave after the learned potential's quench.", "known_error": "It was 4% from the measured density (root mean square) in 45 oxide glasses and dense films.", "g_per_cm3": 2.19}, "thermal_conductivity": {"method": "Calculated by the harmonic theory of Allen and Feldman, in r²SCAN+rVV10 without spin, by our plane-wave PAW DFT code. That relaxed the cell's atoms again at its volume, to 0.003 eV/Å, and found its force constants by perturbation theory, at 500 eV and Γ. They were interpolated to 4×4×4 wavevectors, with the long-ranged forces of the Born charges. A mode's diffusivity sums its couplings to the others by the heat flux, and we gave that sum's delta function a Gaussian's standard deviation of 1.8 meV, which is four spacings of the lower half of the modes. The modes have Bose–Einstein statistics, and the structure is frozen at every temperature. Anharmonicity, the long free paths of sound waves, any electrons' heat and a film's interfaces are left out.", "known_error": "It usually reads low, and it failed its check on films. For about 55 bulk oxide glasses at room temperature, it gave a median 0.8 of the measured value, and 0.65 to 1.1 for eight in ten. About a quarter of those were measured as diffusivities, which we multiplied by our own heat capacities. For 19 oxide and nitride films the median was 0.8 too, but that range was 0.5 to 1.6, and it predicted the changes between one laboratory's films no better than assuming none. In–Zn and In–Ga–Zn oxides read 0.45 to 0.75, and no oxide of Hf or Zr could be checked. Other temperatures are nearly unchecked, and the cold values can be much lower still, as Si₃N₄'s was at 100 K.", "at_300_k_w_per_m_k": 0.789, "along_x_y_and_z_at_300_k_w_per_m_k": [0.806, 0.768, 0.794], "by_temperature_w_per_m_k": {"100 K": 0.369, "150 K": 0.526, "200 K": 0.639, "250 K": 0.724, "300 K": 0.789, "400 K": 0.883, "500 K": 0.943, "600 K": 0.984}}, "dielectric_response": {"method": "Perturbation theory in r²SCAN+rVV10 by our DFT code, on a shifted 2×2×2 mesh, with the ions' part from the harmonic modes at Γ. One soft mode can dominate that part in a cell.", "known_error": "These weren't themselves checked against measurements. In 356 oxide cells both constants were a median 2% above those of a method in VASP, whose static constant erred by about 25% against measured oxides. That one was 1.6 to 1.8 times too high for five of nine films with much La or Zr, and only 0.4 to 0.6 of the four highest measured constants, those of Nb₂O₅, SrTa₂O₆, LaLuO₃ and a bismuth borate.", "electronic_dielectric_constant": 2.34, "static_dielectric_constant": 4.17, "mean_born_charges_e": {"Al": 2.57, "B": 2.14, "N": -1.92, "O": -1.62, "Si": 3.15}}, "run_times": ["r²SCAN+rVV10 relaxation, perturbation theory with a field and Allen–Feldman sums in our DFT code (98 atoms): 355 s on 16 vCPUs (AMD EPYC)."]}